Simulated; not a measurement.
{"formula": "Sr3PoO6", "space_group": "P2_1/c", "property": "refractive index and optical absorption", "method": {"name": "r²SCAN by independent particles, moved to HSE06's gap, without excitons, local fields, phonons or spin–orbit coupling", "program": "dft", "known_error": "In our tests on 54 crystals with direct gaps over 1.2 eV, it missed the refractive index measured below the gap by 3% on average, while Abbe numbers were about a quarter too high, and absorption near the edge was often only half the measured."}, "notes": ["If p, d or f levels of Po form a band edge, spin–orbit coupling mixes them, which can brighten a weak or forbidden transition, though not one that parity forbids.", "The onsets share the error of HSE06's gap. In our tests on 150 semiconductors to which it gave 1 to 4 eV, HSE06 missed the measured gap by 0.3 eV on average, and was up to about 1 eV too narrow in ionic ones.", "The remaining notes are on the crystal's structure and ground state.", "Nearly all the compounds of Po from which the hull is built are copies of like elements' compounds, so a missing competing phase is likelier than usual."], "caution": "The crystal's structure or ground state is in some doubt; see the notes after the results.", "values": {"refractive_index_at_long_wavelengths": 1.91, "electronic_permittivity": 3.64, "refractive_index_at_589_nm": 1.96, "refractive_index_at_589_nm_by_polarisation": {"nearly perpendicular to the ab plane": 1.94, "along b": 1.96, "at 9° from a": 1.96}, "birefringence_at_long_wavelengths": 0.019, "birefringence_at_589_nm": 0.02, "abbe_number": 24, "onset_of_direct_absorption_at_1_per_μm_eV": 3.88, "onset_above_band_gap_eV": 0.39, "onset_of_direct_absorption_at_10_per_μm_eV": 4.15, "direct_absorption_at_589_nm_per_μm": 0, "efficiency_of_an_ideal_solar_cell_0.5_μm_thick_by_direct_absorption_percent": 0.2}, "structure": {"cell": {"a": 5.957, "b": 6.194, "c": 10.427, "beta": 124.99}, "sites": [["Sr", "2a", 0, 0, 0], ["Sr", "4e", 0.2607, 0.0509, 0.746], ["Po", "2d", 0.5, 0, 0.5], ["O", "4e", 0.166, 0.0531, 0.2754], ["O", "4e", 0.2695, 0.6798, 0.0482], ["O", "4e", 0.3956, 0.2282, 0.0682]], "relaxed_in": "r²SCAN", "starting_structure": "a guess, made by putting other elements into another crystal's structure, with its cell estimated from like compounds, by learned potentials and a fit to DFT's volumes"}, "ground_state": {"method": "r²SCAN", "program": "dft", "energy_above_hull_meV_per_atom": 0, "magnetic_order": "none"}, "notes_on_the_results": {"notes": ["Every transition is moved up by 1.10 eV, which makes the least direct gap 3.75 eV, as in HSE06. The band gap in HSE06 is 3.49 eV, and without phonons nothing is absorbed between the two.", "The transition across r²SCAN's least direct gap, at Γ, is forbidden or nearly so: its Kane energy 2|p|²/m is under 0.01 eV. The first transition at that point whose mean Kane energy is 1 eV or more lies 0.31 eV higher.", "The polarisations' onsets lie close together: their spread, from where one reaches 1 per μm to where all do, is 0.05 eV.", "Up to 11 eV, the mean ε₂, smoothed by 0.1 eV, has peaks of 3.4 at 4.6 eV, 6.3 at 8.1 eV and 5.3 at 9.3 eV.", "The remaining notes are on the crystal's structure and ground state.", "Spin–orbit coupling narrows the gap in r²SCAN little, if at all. In our tests on such compounds of Pb, Bi or Po, that gap was typically 20 to 30% narrower than HSE06's, which may itself be too wide."]}, "run_times": {"this_property": ["HSE06 single point with band energies (20 atoms, 36 k-points, bands at 9 k-points): 39 s on 16 vCPUs (Intel Xeon).", "r²SCAN single point with independent-particle optics, 2 runs (20 atoms, 60 k-points): 47 s (1 k-point for the optics, 63 empty bands) and 13 min (96 empty bands, k·p interpolation between the k-points) on 4 vCPUs (Intel Xeon).", "Together these used 65 vCPU-minutes."]}}